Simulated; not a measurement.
{"step": "AlCl* → Al* + Cl*", "covered_by": "P*, 8 in the cell, or 7.9 a nm²", "face": "RhAl(110)", "about": "Part of a network of reactions for the thermal atomic layer deposition of RhAl on itself. The slab was cut from the crystal at rev-vdW-DF2's lattice (a = 2.990 Å), and is 6.4 Å thick, with its lowest 50% of atoms held and Al and Rh outermost. In rev-vdW-DF2 it had the lowest surface energy of 8 endings of 5 low-index faces that aren't polar, each in its smallest cell, at chemical potentials midway between those of the film's equilibria with its two neighbouring solids. In rev-vdW-DF2's tests of this slab with Cl, CO and an adatom, a finer k-mesh than the energies' moved an energy of adsorption by up to 0.04 eV (2.3%), a wider cell (where the site was the same) by 0.009 eV (0.5%), and more held layers by 0.06 eV (3.7%), where the percentages are of those energies' mean size.", "method": "Plane-wave PAW DFT in our DFT code. rev-vdW-DF2 made the structures and vibrations, from starts that learned potentials proposed, and r²SCAN+rVV10, optB88-vdW and RPBE are single points on those structures. optB88-vdW is close kin to rev-vdW-DF2, so their agreement shows little. RPBE has no dispersion, so it binds large fragments too weakly, to the slab and to each other. A star marks what is adsorbed. Energies are electronic, with no zero-point energy unless they say so. PET-MAD ran with D3 dispersion. The slab is Al32Rh32, with its lowest 32 atoms held, in a cell of 1.01 nm² by 22.5 Å, with a dipole correction. Its k-mesh is 2×2 shifted for structures and 3×3 for energies, which are extrapolated from a Gaussian smearing of 0.2 eV. Each energy had a search for lower electronic states. rev-vdW-DF2's also tested for a magnet, and the other methods have spin only where it found one. In a bond or a structure the slab's atoms are marked (s) and the layer's (l), and z is from the slab's highest atom under the layer alone. Atoms count as bonded within 1.22 times the sum of their covalent radii plus 0.1 Å, and hollows of different stacking aren't told apart. Wavenumbers are with the slab held still, so by the reduced mass the stretch of a bond to one of its atoms is too low, by up to about half where that atom is much the lighter. The layer is held still too, so the stretch of a heavy atom's bond to one of its light atoms can be several times too low. The layer serves as the surface. Its atoms stay near their places in the lowest arrangement found in which all touch the slab, and none of the slab's moves by over about 1.8 Å. Each energy is taken against that layer alone. Whatever the equation names is added to the whole layer. Whether such a layer would form, or last at a process's temperature, isn't tested here. Each reactant and product is at its lowest found, in a cell of its own with the whole layer.", "the_layer_alone_in_rev-vdW-DF2": {"copies_by_their_bonds": {"P to 2 Al and 1 Rh": 4, "P to 1 Al and 1 Rh": 4}, "contacts_of_bonding_length_between_copies": {"P–P": 8}}, "search": "The learned potential PET-MAD began 18 scans and 40 guesses with the bonds half made, and refined the lowest. DFT tried 2 of its lowest paths, and a lower one may exist. Moves between sites are taken to be faster than the step.", "known_errors": ["Against 15 barriers of small molecules on Ru, Rh, Ir and NiAl, derived from measurements (three are those of functionals that match molecular beams, one of them RPBE), the mean absolute error was 0.41 eV (46% of the mean size) in rev-vdW-DF2, 0.50 (55%) in r²SCAN+rVV10, 0.35 (39%) in optB88-vdW and 0.16 (18%) in RPBE. On average rev-vdW-DF2 put the 7 from the gas 0.56 eV (77%) too low, the 5 splittings on the surface 0.29 eV (31%) too low and the 3 recombinations 0.28 eV (22%) too high. In rev-vdW-DF2, 29 differences between them of over 0.2 eV (0.87 on average) were 58% off, and 86% had the right sign. So rev-vdW-DF2 missed our pass mark (0.2 eV and 25%, with differences under 50% off and 85% right in sign). RPBE met it. Trends between faces are barely tested. No measured case had a halogen, a precursor or a large ligand, or was on Mo or a silicide.", "In all 26 whole reactions that were checked against tabulated enthalpies (of metal halides, carbonyls and RuO₄), all four methods put the way from the gaseous precursor to the film too far uphill, by a mean 1.6 to 1.9 eV a molecule (47% to 57% of the mean size). Their spread doesn't show this error, and how it's shared among the steps is unknown.", "That check is of clean faces. Among spectators only two values were checked, water's binding among O on Ru and CO's barrier to burning among O on Rh (with 0.44 of a layer, against the measured 0.5), and the mean absolute error was 0.18 eV (20% of the mean size) in rev-vdW-DF2, 0.33 (37%) in r²SCAN+rVV10, 0.18 (21%) in optB88-vdW and 0.27 (30%) in RPBE. These are too few for a pass.", "A lower arrangement may exist. A fragment that is no step's reactant has seldom had such a start.", "Of 161 random states and tops on covered faces, a search twice as long from another seed found one lower by over 0.1 eV for 29 (18%), by 1.12 eV at most, and only a higher one for 25. It found one for 1 of the 2 that had none.", "In 14 random cases with no spin in the narrower cells, VASP's r²SCAN+rVV10 gave the saddles' heights over their two ends within 0.008 eV of this program's on average (1.0% of their mean size), and 0.04 eV at worst."], "outcome": "The top is a saddle that was converged on DFT's forces, with a negative curvature along its mode. DFT relaxations from its two sides gave the structures before and after it. Those could stop at 0.05 eV/Å, so either may be a shelf and no true minimum. The Al–Cl distance is already 3.12 Å in the minimum before this saddle, which is past what counts as a bond. DFT also followed that first stretch, and its top lies 0.52 eV lower in rev-vdW-DF2.", "top_above_the_free_molecule_eV": {"covered": {"rev-vdW-DF2": -1.01, "r²SCAN+rVV10": -1.2, "optB88-vdW": -0.97, "RPBE": -0.21, "range": "0.99 eV, 117% of their mean size (0.23 eV without RPBE)", "signs": "agree"}, "clean": {"rev-vdW-DF2": -2.09, "r²SCAN+rVV10": -2.51, "optB88-vdW": -2.0, "RPBE": -1.4}}, "top_above_the_products_eV": {"covered": {"rev-vdW-DF2": 0.42, "r²SCAN+rVV10": 0.4, "optB88-vdW": 0.48, "RPBE": 0.51, "range": "0.11 eV, 24% of their mean size (0.08 eV without RPBE)"}, "clean": {"rev-vdW-DF2": 0.17, "r²SCAN+rVV10": 0.23, "optB88-vdW": 0.14, "RPBE": 0.11}}, "rise_of_the_top_from_the_clean_face_eV": {"rev-vdW-DF2": 1.08, "r²SCAN+rVV10": 1.31, "optB88-vdW": 1.03, "RPBE": 1.19, "range": "0.28 eV, 24% of their mean size (0.28 eV without RPBE)", "signs": "agree"}, "rates": {"about": "By transition-state theory, at kT/h over the highest in free energy of the top and the two sides, with no tunnelling, diffusion or count of equivalent paths. Where two fragments meet, a constant is per site, and is to be multiplied by both coverages. The adsorbate's atoms vibrate harmonically on a rigid slab, with imaginary modes and those under 50 cm⁻¹ raised to that, which understates the entropy of what is loosely bound. They leave out the layer's own vibrations and the entropy of its arrangements. The reactants apart have no energy here, so no rise to them is counted.", "°C": [200, 300, 400], "backward": {"rev-vdW-DF2_zero_point_change_to_the_top_eV": -0.01, "rev-vdW-DF2_prefactor_over_the_top_at_300_°C_per_s": "2.7e+12", "log10_rate_constant_per_s": {"rev-vdW-DF2": [8.1, 8.9, 9.4], "r²SCAN+rVV10": [8.2, 9.0, 9.5], "optB88-vdW": [7.4, 8.3, 8.9], "RPBE": [7.0, 8.0, 8.7], "range": [1.2, 1.0, 0.8], "range_without_RPBE": [0.8, 0.7, 0.6]}}}, "in_rev-vdW-DF2": {"apart": {"Al*": "Al to 1 Al and 2 P and 2 Rh", "Cl*": "Cl to 1 Al"}, "along_the_path": {"before": {"eV_against_the_top_on_the_structures_mesh": -0.53, "parting_Al1–Cl2_Å": 3.12, "bonded": "Al to 1 Al and 2 P and 2 Rh; Cl to 1 Al"}, "top": {"eV_against_the_top_on_the_structures_mesh": 0.0, "parting_Al1–Cl2_Å": 4.68, "bonded": "Al to 1 Al and 2 P and 2 Rh; Cl to 2 Al"}, "after": {"eV_against_the_top_on_the_structures_mesh": -0.34, "parting_Al1–Cl2_Å": 6.08, "bonded": "Al to 1 Al and 2 P and 2 Rh; Cl to 1 Al"}}, "at_the_top": {"bonds_to_the_slab_Å": {"Al1–P(l)": [2.48, 2.49], "Al1–Al(s)": [2.73], "Al1–Rh(s)": [3.07, 3.08], "Cl2–Al(s)": [2.53, 2.56]}, "bader_charge_e": 0.02, "bader_charges_e": {"Al1": 0.79, "Cl2": -0.77}, "work_function_eV": {"the_layer_alone": 5.0, "with_it": 4.98}, "wavenumbers_cm-1": "44i 127 129 168 188 226", "structure_Å": "Al1 0.00 0.00 2.43; Cl2 -1.56 -4.41 2.26; Al(s) 1.07 -0.81 0.05; Rh(s) -1.55 -0.75 -0.11; Rh(s) 0.20 1.69 -0.14; P(l) -0.41 2.43 2.03; P(l) -2.45 -0.13 2.06; Al(s) -0.70 -3.23 0.16; Al(s) -2.38 -5.61 0.19"}}, "notes": ["In rev-vdW-DF2 the reactant's state has a rearranged layer and slab, which by themselves lie 0.78 eV below those against which the top is taken. The path wasn't joined to it, so no energy or rate is taken from that state."], "doubts": ["Some of these results are doubtful; see the notes after them."], "notes_on_the_results": {"doubts": ["Al* moves distant atoms of the slab or the layer by up to 0.49 Å, so its energy may include a change of the face itself.", "The top moves distant atoms of the slab or the layer by up to 0.75 Å, so its energy may include a change of the face itself."]}, "run_times": ["a search for a fragment's layers with the learned potential PET-MAD (82 atoms): 1,605 s on 16 vCPUs (AMD EPYC).", "anneals by molecular dynamics, and relaxations with a learned potential, and not DFT (72 atoms): 125 s on one shared H100.", "relaxations with a learned potential, and not DFT (72 atoms): 2 s on one shared H100.", "rev-vdW-DF2 relaxation of a slab in our DFT code, 5 runs (72 atoms): 44 to 104 s each on 16 vCPUs (AMD EPYC, Intel Xeon).", "rev-vdW-DF2 single point on a slab in our DFT code, with a search for lower electronic states, 3 runs (72 to 74 atoms): 21 to 224 s each on 16 vCPUs (AMD EPYC).", "a search for a fragment's poses with the learned potential PET-MAD (74 atoms): 110 s on 16 vCPUs (AMD EPYC).", "a search for a step's saddles with the learned potential PET-MAD (74 atoms): 1,158 s on 16 vCPUs (Intel Xeon).", "rev-vdW-DF2 search for a saddle and its ends in our DFT code, with the learned potential PET-MAD choosing the steps, 2 runs (74 atoms): 276 to 2,041 s each on 16 vCPUs (AMD EPYC, Intel Xeon).", "r²SCAN+rVV10 single point on a slab in our DFT code, with a search for lower electronic states, 2 runs (72 to 74 atoms): 83 to 107 s each on 16 vCPUs (AMD EPYC).", "optB88-vdW single point on a slab in our DFT code, with a search for lower electronic states, 2 runs (72 to 74 atoms): 33 to 49 s each on 16 vCPUs (AMD EPYC, Intel Xeon).", "RPBE single point on a slab in our DFT code, with a search for lower electronic states, 2 runs (72 to 74 atoms): 23 to 27 s each on 16 vCPUs (AMD EPYC).", "rev-vdW-DF2 force constants of an adsorbate by finite differences in our DFT code (74 atoms): 350 s on 16 vCPUs (Intel Xeon)."]}